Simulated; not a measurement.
{"formula": "LaZn4Si3", "space_group": "P4/mmm", "property": "plasma frequency and Fermi velocity", "method": {"name": "r²SCAN", "program": "The DFT code and BoltzTraP2 26.3.1", "known_error": "In our tests on 28 metals, its plasma frequencies missed the measured ones by 13% in the median and were mostly too high, most of all in the magnets Fe and FeSn, at 1.7 and 2.6 times the measured."}, "notes": ["BoltzTraP2 interpolated the bands from 858 irreducible k-points. The sums over the Fermi surface are at 300 K, without spin–orbit coupling. The plasma frequency is Drude's, unscreened. All electrons are taken to have one mean free path λ, which isn't calculated. Correlations that make electrons heavier are left out."], "values": {"plasma_frequency_eV": 4.36, "rms_fermi_velocity_1e5_m_per_s": 8.05, "resistivity_times_mean_free_path_1e-16_ohm_m2": 22.1, "lowest_plasma_frequency_eV": 2.65, "highest_plasma_frequency_eV": 4.99, "resistivity_times_mean_free_path_along_best_axis_1e-16_ohm_m2": 17.5, "resistivity_times_mean_free_path_along_worst_axis_1e-16_ohm_m2": 47.7}, "structure": {"cell": {"a": 4.382, "c": 7.454}, "sites": [["La", "1a", 0, 0, 0], ["Zn", "4i", 0, 0.5, 0.3252], ["Si", "1b", 0, 0, 0.5], ["Si", "2h", 0.5, 0.5, 0.1565]], "relaxed_in": "r²SCAN", "starting_structure": "a calculated one from the Alexandria database"}, "ground_state": {"method": "r²SCAN", "program": "dft", "energy_above_hull_meV_per_atom": 69, "magnetic_order": "none"}, "notes_on_the_results": {"notes": ["The plasma frequency is 4.99 eV in the ab plane and 2.65 along c, with a root mean square of 4.36. On their own k-mesh, these sums have 0.20 states per eV and atom at the Fermi level.", "The resistivity times λ is 17.5 × 10⁻¹⁶ Ω m² in the ab plane and 47.7 along c, with a harmonic mean of 22.1."]}, "run_times": {"this_property": ["r²SCAN single point with band energies, 2 runs (8 atoms, 300 k-points): 9 s (bands at 65 k-points) and 12 s (bands at 147 k-points) on 4 vCPUs (AMD EPYC).", "r²SCAN single point with band energies, 5 runs (8 atoms, 300 k-points): from 6 s to 12 s (both of those: bands at 320 k-points) on 16 vCPUs, summing to 48 s.", "BoltzTraP2, band interpolation and Boltzmann transport, 4 runs (8 atoms, 5 bands): from 9 s (65 irreducible k-points) to 12 s (858 irreducible k-points) on 4 vCPUs (AMD EPYC), summing to 42 s.", "Together these used 17 vCPU-minutes."]}}